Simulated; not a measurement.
{"formula": "ScCoRh2B", "space_group": "P4/mmm", "property": "magnetic ground state among collinear orders", "method": {"name": "r²SCAN", "program": "dft", "known_error": "On metals of V to Ni other than oxides and halides in our tests, it told rightly whether a magnet has a net moment or is an antiferromagnet in 82 of 96, made strong magnets' net moments 14% too large on average, and gave moments to 13 of 22 that have no magnetic order. Its competing phases and elements may have used any of our builds. Put on one zero, their energies agreed within 0.13 meV per atom in nine of ten, but about one magnetic run in fifty ended in another state."}, "notes": ["The moments are spins alone, and a site's is that within a sphere whose radius is about 0.4 of its atom's shortest bond.", "Moments that are too large can reverse the polarisation's sign, as they do in iron.", "r²SCAN puts the magnetic metals Cr, Fe and Co too low in energy beside many of their compounds, so one that has been made can seem unstable, most of all where that element is among its competing phases.", "In our tests r²SCAN made most magnetic metals' net moments too large, a few by over half. A weak moment can be several times too large, and even a large one may not be real."], "caution": "Some of these results are doubtful; see the notes after them.", "values": {"magnetic_order": "ferromagnetic", "kind_of_order_is_decided_in_this_method": true, "net_moment_μB_per_formula_unit": 1.01, "magnetisation_T": 0.18, "site_moments_μB": {"Sc": -0.12, "Co": 1.16, "Rh": 0.1, "B": -0.05}, "spin_polarisation_at_fermi_level_percent": -87, "list_of_orders": [{"order": "parallel spins", "energy_meV_per_magnetic_atom": 0}, {"order": "spins opposed in none of the Co–Co pairs at 3.89 Å and 1/4 at 4.09 Å", "energy_meV_per_magnetic_atom": 8.4}, {"order": "spins opposed in none of the Co–Co pairs at 3.89 Å and half at 4.09 Å", "energy_meV_per_magnetic_atom": 23}, {"order": "spins opposed in none of the Co–Co pairs at 3.89 Å and all at 4.09 Å", "energy_meV_per_magnetic_atom": 44}, {"order": "spins opposed in all of the Co–Co pairs at 3.89 Å and half at 4.09 Å", "energy_meV_per_magnetic_atom": 84}]}, "structure": {"cell": {"a": 4.09, "c": 3.891}, "sites": [["Sc", "1a", 0, 0, 0], ["Co", "1c", 0.5, 0.5, 0], ["Rh", "2e", 0, 0.5, 0.5], ["B", "1d", 0.5, 0.5, 0.5]], "relaxed_in": "r²SCAN", "starting_structure": "a calculated one from the Alexandria database"}, "ground_state": {"method": "r²SCAN", "program": "dft", "energy_above_hull_meV_per_atom": 51}, "notes_on_the_results": {"notes": ["By their coarse meshes of k-points, the list's energies can be several meV off.", "The polarisation is averaged over about 0.1 eV, and is negative since it favours the minority spin.", "This is the lowest state found from eight collinear starts. The list's distances and energies, per Co, are from rougher runs with fewer k-points, on the structure relaxed from parallel spins. With the two compared states relaxed and with the full k-points, the best other state of short period (spins opposed in none of the pairs at 3.89 Å and half at 4.09 Å) lies 22 meV per Co higher. An order that turns over less often, as with two layers up and two down, or unevenly, as with one spin in four, lies closer to parallel spins, at +11.2 meV per Co with the full k-points, but isn't counted as the best other state. The list leaves out further states, from +105 up."]}}